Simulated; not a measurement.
{"formula": "La3CS2", "space_group": "C2/c", "property": "orbital make-up of the electronic states", "method": {"name": "r²SCAN, with Löwdin's projections of the states", "program": "our DFT code", "known_error": "In our tests on 61 crystals, our DFT code and VASP agreed within 0.05 eV on a centre and 1 point on a share nine times in ten, but another choice of orbitals often changes a share by 10 to 60% of itself, and typically moves a centre by 0.1 eV, or by 0.3 for an early metal's d and 0.7 for a metal's p."}, "notes": ["Our DFT code projects the states on free atoms' orbitals, made orthogonal by Löwdin's method, and our own script averages over energy, so counts and shares are approximate.", "A shell's centre is the mean energy of the middle 80% of its filled states, over all its element's atoms, and its marks are the means around their 10% and 90% points. Its count includes its share of the bonds, so a formally empty shell has one too.", "Energies are from the Fermi level, and states are counted down to −12 eV, or −17 for La 5d, C 2p and S 3p. A shell may have gaps between its marks, so its centre is a mean and needn't be a level. Weight in a distant band can pull a mark far out, and the centre too.", "Densities of states are of both spins, and are converged to about 5%, except beside narrow peaks and in dips. Those at the Fermi level are averaged over about 0.1 eV, so beside a steep edge they take in its tail.", "The rest of the states lies in shells that aren't named, such as most elements' outer s, or in no orbital, as between the atoms. Most metals' empty p shells aren't projected on, so their neighbours' counts and shares take in part of that weight.", "The d shell of La is wide enough to take in part of the neighbours' states, so its weight in the filled states and at the Fermi level can be too high.", "The f shell of La is empty in the free atom, so its count is mixed in from other states, and its weight in the filled states and at the Fermi level depends much on the projection."], "caution": "The crystal's structure or ground state is in some doubt; see the notes after the results.", "values": {"filled_shells": {"La 5d": {"electrons_per_atom": 1.9, "centre_eV": null, "lower_mark_eV": null, "upper_mark_eV": -0.6}, "La 4f": {"electrons_per_atom": 0.2, "centre_eV": -2.42, "lower_mark_eV": -5.1, "upper_mark_eV": -0.4}, "C 2p": {"electrons_per_atom": 3.2, "centre_eV": -1.52, "lower_mark_eV": -2.1, "upper_mark_eV": -1.1}, "S 3p": {"electrons_per_atom": 4.6, "centre_eV": -4.31, "lower_mark_eV": -5.1, "upper_mark_eV": -3.6}}, "states_at_the_fermi_level_per_eV_per_atom": 0.32, "mean_states_per_eV_per_atom_in_ranges_from_the_fermi_level": {"−1.5 to 0 eV": 0.39, "−0.3 to 0 eV": 0.27, "0 to 0.3 eV": 0.37, "0 to 1.5 eV": 0.58}, "shares_at_the_fermi_level_percent": {"La 5d": 72, "La 4f": 12, "C 2p": 7, "S 3p": 5, "the rest": 4}, "states_at_the_fermi_level_per_eV_per_atom_of_its_element": {"La 5d": 0.46, "La 4f": 0.073, "C 2p": 0.14, "S 3p": 0.043}}, "structure": {"cell": {"a": 13.085, "b": 5.862, "c": 8.012, "beta": 107.78}, "sites": [["La", "4e", 0, 0.0225, 0.25], ["La", "8f", 0.1456, 0.4995, 0.5729], ["C", "4e", 0, 0.4627, 0.25], ["S", "8f", 0.1716, 0.0005, 0.0858]], "relaxed_in": "r²SCAN", "starting_structure": "a calculated one from the Alexandria database"}, "ground_state": {"method": "r²SCAN", "program": "our DFT code", "energy_above_hull_meV_per_atom": 31, "magnetic_order": "none"}, "notes_on_the_results": {"notes": ["Part of La 5d lies far down, among the s bands, which pull its lower mark down to −9.3 eV, and can pull its centre too, which comes out at −3.16 eV, so neither is given as a value.", "Within 1.5 eV of the Fermi level the density of states, per eV and atom and averaged over about 0.1 eV, is highest (1.43) at the lower end of that range. Within 1.5 eV of the Fermi level it is lowest (0.078) at −0.80 eV.", "The remaining notes are on the crystal's structure and ground state.", "Another structure of this formula, one from Alexandria in space group Fddd, lies 23 meV per atom below the crystal."]}, "run_times": {"this_property": ["Our DFT code, r²SCAN single point with density of states (12 atoms, 245 k-points, 1,521-point k-mesh for the density of states): 48 s on 16 vCPUs (AMD EPYC)."]}}